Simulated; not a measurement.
{"formula": "ZnS", "space_group": "P6_3mc", "property": "core-level shift in X-ray photoemission", "of": {"line": "S 2p", "reference": "2H-TaS₂, in space group 194"}, "method": {"name": "r²SCAN without spin–orbit coupling, with a core electron taken out of one atom in a supercell of 72 atoms, and the valence electrons relaxed (ΔSCF). Our own script subtracts the reference crystal's result", "program": "VASP 6.6.1, with our DFT code and pydefect 0.10.1 for a charged supercell's images", "known_error": "In our tests on 31 lines of mostly covalent crystals with a gap and no oxygen or halogen, it missed the measured shifts by 0.3 eV on average, usually too high, and by about 0.9 in diamond, AlN and ZnS, while in ionic oxides most shifts were about 1 eV too high."}, "notes": ["The hole leaves the supercell charged. The screening part includes a correction of +0.34 eV for its periodic images, with the electrons' permittivity of 5.4 that our DFT code gives in r²SCAN.", "Counted from the valence band's top, as the known error's measurements of such crystals are too, a shift tells as much of that top as of the atom's charge. Counted from the Fermi level, as most spectra are, the line would lie higher by up to that top's real distance from the conduction band. The top is r²SCAN's, whose error differs between kinds of state, so a small shift between two crystals with unlike tops may be the functional's.", "A positive shift is a higher binding energy than the reference's. The initial-state part is from the level's depth in the ground state, and the screening part is positive where the hole is screened less well than in the reference. Satellites, vibrations and surfaces are left out.", "The level's depth is from the crystal's own cell, and the screening part from two runs of the supercell with the same settings, with the hole and without. There the hole's atom is a species of its own, and the others may have softer PAW files.", "The reference was calculated at its measured structure.", "The remaining notes are on the crystal's structure and ground state.", "The gap in r²SCAN is typically 20 to 30% too narrow, by our tests."], "structure": {"cell": {"a": 3.806, "c": 6.245}, "sites": [["Zn", "2b", "1/3", "2/3", 0], ["S", "2b", "1/3", "2/3", 0.3743]], "relaxed_in": "r²SCAN", "starting_structure": "a measured one from the Crystallography Open Database"}, "values": {"binding_energy_from_the_valence_band_top_eV": 161.04, "binding_energy_shift_eV": 0.23, "initial_state_part_eV": -0.58, "screening_part_eV": 0.81, "counted_from": "the valence band's top", "reference_counted_from": "the Fermi level"}, "ground_state": {"method": "r²SCAN", "program": "our DFT code", "energy_above_hull_meV_per_atom": 0, "magnetic_order": "none"}, "run_times": {"this_property": ["Our DFT code, r²SCAN DFPT permittivity and Born charges with their ground state (4 atoms, 320 k-points, further k-points of its own for the field's response): 13 s on 4 vCPUs (AMD EPYC).", "pydefect, image-charge correction: 2 s on 4 vCPUs (AMD EPYC).", "Its runs, timed or not, include those on its reference."]}}